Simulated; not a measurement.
{"material": "amorphous SiO₂/largely crystalline HfO₂ with an oxide layer of 50% Al and 50% Bi", "family": "dipole layers between amorphous silica and largely crystalline hafnia", "design": {"dopant": "Bi", "codopant": "Al", "share": 50}, "added_cations_1e14_per_cm2": {"Al": 3.63, "Bi": 3.63}, "method": "Learned potentials made this structure. NEP89 quenched the two films, and PET-MAD relaxed them, and then, with every mass set to 25 u, melted the middle of the stack at 5000 K, held it at 3200 K for 4.5 ps, cooled it to 1400 K in 9 ps and then to 100 K, and relaxed it. r²SCAN at 500 eV (PAW, Γ point, dipole correction) then relaxed it for up to 12 steps, towards 0.12 eV/Å. Atoms tagged 0 stayed where the potentials put them, and those tagged 2 moved as one body. The undoped stacks' and crystalline oxides' values were calculated beforehand in the DFT code, with the same PAW files. A threshold shift is the vacuum step of a blank, which is the same stack with a layer of HfO₂, less this stack's.", "check_against_measurements": "This method missed its check: for six elements, differences between mean shifts were 0.32 V off, where 0.25 was allowed and predicting no change gives 0.44. That supports a large change's direction, and not its size. The other quantities are unchecked. Measured with Al alone, in other stacks: +40 mV for each 10¹⁴/cm² (Suarez-Segovia et al., IEEE Electron Device Letters), and +0.12 V for 0.56 nm of its oxide (Zheng et al., IEEE Transactions on Electron Devices, 2022). No measured shift was compared for Bi.", "limits": "There is no silicon channel, gate metal or fixed charge, and the layer was put at the interface by hand. The potentials have no explicit long-range electrostatics. PET-MAD's energies favour large dipoles more than r²SCAN's do, so it probably exaggerates differences between layers. The slab's free faces can set its gap. The melt's height is fixed by an assumed volume for each oxide, which the added thickness mostly repeats.", "note": "This is one small glass. Its step scatters from glass to glass by 0.6 to 1.2 V, depending on the layer, so only the mean of many is a prediction. A state's shares are as the DFT code divides it among the atoms, and another division would give other shares.", "zero_of_the_shifts": "The blank only adds HfO₂ to HfO₂, which should shift nothing, yet its vacuum step lies 0.26 ± 0.05 V from that of the stack with no layer, for an unknown cause. So the zero of these shifts is unsure by about that much, and those from the blank were mostly more negative than the measured ones.", "threshold_shift_of_all_cells_V": {"mean": -0.333, "standard_error": 0.073, "cells": 126, "mean_from_the_stack_with_no_layer": -0.07}, "r2SCAN": {"vacuum_step_hafnia_less_silica_eV": -2.01, "slab_gap_eV": 3.649, "highest_filled_state_shares": {"O": 0.94, "Si": 0.04, "Hf": 0.0, "Al": 0.0, "Bi": 0.02}, "lowest_empty_state_shares": {"O": 0.41, "Si": 0.03, "Hf": 0.01, "Al": 0.01, "Bi": 0.55}, "threshold_shift_V": 0.994, "largest_force_left_eV_per_angstrom": 2.46, "dopants": {"Al": {"effective_coordination_number": 4.4, "oxygen_bond_angstrom": 1.809, "share_of_its_oxygens_on_Si": 0.47, "share_of_its_oxygens_on_Hf": 0.53}, "Bi": {"effective_coordination_number": 3.43, "oxygen_bond_angstrom": 2.19, "share_of_its_oxygens_on_Si": 0.71, "share_of_its_oxygens_on_Hf": 0.29}}, "Si_O_Si_bridges": 39, "oxygens_on_one_Si": 18, "O_O_bonds": 0}, "structure_from_the_learned_potentials": {"cell_angstrom": [10.5, 10.5, 29.0], "elements": "O Si O O O Si Si Si Si O O Si O O O O Si O O O O O O Si O Si O O O O O Si O O O O Si O O Si O O Si O Si Si O O O Si Si Si Si O Si Si O Si O O O Si Si O O O O O O O O O O Hf O O O Hf Hf Hf O O O Hf O O O O Hf Hf Hf Hf O Hf Hf O O O O O Hf Hf O O O Hf Hf Hf O O O O O O O Hf O O O O O O O Hf O O Hf Hf Hf O O Hf O O O O Hf O O O O O O Hf O Al Bi O O Al O Al O O O O O O Bi Al O O Bi Bi", "tags": "10011101111111000001100011010111011110101011100001010001110100000111000122221112212121111111212211222121222122221112111221121212211122112211221211111111111111111111", "positions_angstrom": [[3.635, 1.491, 12.033], [4.524, 10.298, 5.777], [1.972, 4.996, 6.323], [3.426, 0.209, 9.687], [2.429, 2.78, 10.034], [1.847, 0.659, 15.51], [3.104, 3.962, 6.893], [6.798, 6.237, 11.709], [6.053, 9.162, 11.032], [1.175, 8.717, 10.004], [7.221, 7.908, 11.352], [1.099, 9.626, 11.371], [4.8, 3.649, 10.548], [7.418, 2.572, 10.064], [4.598, 0.019, 7.415], [3.506, 0.895, 5.114], [0.924, 6.164, 6.788], [7.426, 4.479, 6.17], [9.435, 8.549, 8.487], [2.328, 9.326, 12.404], [6.76, 0.122, 11.206], [1.912, 10.171, 6.719], [0.801, 6.593, 8.357], [9.848, 1.529, 6.121], [10.142, 9.469, 11.988], [3.728, 5.785, 12.142], [3.828, 8.836, 5.553], [8.844, 1.534, 12.018], [4.62, 3.964, 6.226], [1.125, 1.029, 14.138], [3.232, 7.056, 12.994], [0.064, 7.676, 9.356], [3.237, 8.404, 8.072], [3.437, 0.914, 15.796], [5.212, 6.258, 11.635], [4.13, 9.064, 14.567], [2.762, 1.323, 10.677], [7.57, 10.186, 7.37], [8.682, 0.297, 15.282], [2.565, 8.672, 6.597], [1.829, 9.522, 15.84], [9.697, 3.078, 6.528], [8.029, 1.807, 15.213], [4.964, 9.004, 12.198], [3.617, 8.634, 13.08], [2.15, 1.126, 5.997], [9.974, 0.565, 7.434], [9.91, 5.659, 6.404], [6.497, 2.114, 6.757], [3.378, 4.114, 9.911], [7.138, 0.727, 6.187], [7.974, 1.181, 10.745], [8.919, 4.444, 6.876], [8.658, 4.427, 8.495], [4.135, 9.626, 8.7], [7.346, 4.09, 9.417], [5.39, 8.995, 9.566], [8.394, 6.421, 14.358], [6.092, 4.233, 8.372], [1.286, 0.726, 11.042], [2.488, 2.455, 6.893], [8.942, 10.105, 8.253], [6.124, 3.7, 6.829], [1.508, 7.546, 6.114], [8.492, 1.073, 5.342], [7.343, 5.208, 10.6], [8.78, 0.293, 9.683], [9.773, 7.05, 10.619], [3.309, 4.565, 8.358], [6.03, 0.002, 5.241], [0.724, 1.404, 5.264], [2.872, 5.4, 10.804], [3.549, 2.776, 22.068], [5.299, 3.893, 22.349], [0.052, 5.303, 21.868], [5.292, 5.264, 23.818], [2.07, 6.66, 19.417], [7.029, 9.752, 19.349], [6.744, 5.748, 19.718], [7.052, 1.31, 23.459], [7.05, 0.054, 21.877], [0.958, 1.2, 16.789], [1.798, 0.014, 23.831], [1.284, 7.694, 16.85], [7.046, 8.027, 22.06], [5.106, 9.403, 20.161], [2.061, 9.388, 20.284], [1.297, 3.665, 16.021], [9.845, 10.222, 16.832], [3.388, 0.649, 19.807], [10.397, 5.201, 19.606], [1.558, 2.805, 18.083], [3.537, 5.304, 21.868], [8.216, 2.717, 18.645], [8.802, 3.892, 22.352], [8.796, 5.267, 23.819], [1.504, 1.344, 19.634], [7.105, 4.421, 18.347], [8.804, 0.014, 23.829], [5.299, 0.015, 23.832], [5.296, 9.145, 22.359], [3.473, 4.997, 19.696], [3.546, 0.052, 21.875], [3.504, 10.06, 18.221], [0.051, 2.777, 22.07], [3.542, 6.555, 23.453], [1.8, 3.894, 22.356], [0.138, 10.294, 19.798], [0.051, 0.055, 21.871], [0.045, 8.029, 22.063], [5.303, 2.457, 23.879], [1.792, 7.707, 23.883], [9.577, 0.955, 18.552], [5.256, 4.199, 20.269], [3.632, 2.256, 18.599], [3.55, 1.308, 23.459], [9.954, 8.308, 16.134], [4.754, 6.582, 19.564], [6.907, 1.226, 19.087], [1.802, 2.457, 23.886], [5.297, 7.705, 23.881], [8.883, 3.914, 20.283], [8.913, 7.703, 13.546], [7.044, 6.558, 23.448], [1.694, 4.021, 20.159], [7.042, 5.303, 21.864], [3.481, 8.117, 19.237], [8.797, 9.145, 22.355], [0.051, 1.306, 23.459], [8.161, 9.402, 17.611], [3.313, 7.894, 17.213], [8.51, 7.376, 17.503], [7.053, 2.778, 22.065], [8.792, 7.707, 23.88], [8.985, 2.762, 14.363], [10.251, 3.65, 18.266], [1.795, 9.145, 22.356], [3.545, 8.028, 22.069], [6.495, 1.414, 14.694], [2.804, 4.533, 17.832], [1.796, 5.265, 23.83], [8.8, 2.458, 23.886], [8.797, 9.408, 20.268], [0.045, 6.559, 23.453], [10.406, 6.131, 17.446], [9.168, 8.065, 11.899], [10.482, 2.418, 12.994], [5.549, 9.883, 16.641], [7.637, 6.846, 15.753], [3.766, 9.538, 16.41], [3.762, 4.482, 13.092], [0.261, 5.11, 15.949], [1.812, 6.094, 15.656], [9.574, 5.39, 14.739], [8.825, 6.409, 19.432], [4.267, 3.776, 15.675], [7.337, 5.813, 13.18], [6.858, 7.617, 18.696], [5.033, 2.202, 16.787], [2.823, 4.645, 16.052], [7.897, 2.432, 16.685], [0.461, 9.051, 18.27], [6.502, 9.674, 14.86], [5.054, 2.925, 12.518]]}, "structure_after_r2SCAN": {"cell_angstrom": [10.5, 10.5, 29.0], "elements": "O Si O O O Si Si Si Si O O Si O O O O Si O O O O O O Si O Si O O O O O Si O O O O Si O O Si O O Si O Si Si O O O Si Si Si Si O Si Si O Si O O O Si Si O O O O O O O O O O Hf O O O Hf Hf Hf O O O Hf O O O O Hf Hf Hf Hf O Hf Hf O O O O O Hf Hf O O O Hf Hf Hf O O O O O O O Hf O O O O O O O Hf O O Hf Hf Hf O O Hf O O O O Hf O O O O O O Hf O Al Bi O O Al O Al O O O O O O Bi Al O O Bi Bi", "tags": "10011101111111000001100011010111011110101011100001010001110100000111000122221112212121111111212211222121222122221112111221121212211122112211221211111111111111111111", "positions_angstrom": [[3.279, 1.528, 12.003], [4.524, 10.298, 5.777], [1.972, 4.996, 6.323], [3.364, 0.179, 9.68], [2.265, 2.687, 9.861], [1.196, 0.568, 15.226], [3.104, 3.962, 6.893], [6.445, 6.248, 11.586], [5.944, 9.228, 11.106], [1.09, 8.604, 10.09], [7.021, 7.894, 11.38], [0.867, 9.612, 11.367], [4.609, 3.621, 10.543], [7.387, 2.611, 10.131], [4.598, 0.019, 7.415], [3.506, 0.895, 5.114], [0.924, 6.164, 6.788], [7.426, 4.479, 6.17], [9.435, 8.549, 8.487], [2.091, 9.472, 12.454], [6.699, 0.168, 11.327], [1.912, 10.171, 6.719], [0.801, 6.593, 8.357], [9.848, 1.529, 6.121], [9.944, 9.269, 12.013], [3.481, 5.827, 11.915], [3.828, 8.836, 5.553], [9.146, 1.408, 11.755], [4.62, 3.964, 6.226], [0.442, 1.123, 13.94], [2.953, 7.122, 12.705], [0.004, 7.619, 9.353], [3.237, 8.404, 8.072], [2.786, 0.73, 15.545], [4.886, 6.355, 11.224], [3.705, 8.893, 14.56], [2.529, 1.255, 10.59], [7.57, 10.186, 7.37], [8.121, 0.411, 14.905], [2.565, 8.672, 6.597], [1.073, 9.426, 15.508], [9.697, 3.078, 6.528], [7.153, 1.735, 14.86], [4.797, 9.08, 12.252], [3.36, 8.659, 12.976], [2.15, 1.126, 5.997], [9.974, 0.565, 7.434], [9.91, 5.659, 6.404], [6.497, 2.114, 6.757], [3.191, 4.026, 9.864], [7.138, 0.727, 6.187], [7.919, 1.175, 10.739], [8.919, 4.444, 6.876], [8.658, 4.427, 8.495], [4.135, 9.626, 8.7], [7.333, 4.104, 9.42], [5.365, 9.046, 9.611], [7.805, 6.168, 14.26], [6.092, 4.233, 8.372], [1.056, 0.634, 10.843], [2.488, 2.455, 6.893], [8.942, 10.105, 8.253], [6.124, 3.7, 6.829], [1.508, 7.546, 6.114], [8.492, 1.073, 5.342], [7.236, 5.233, 10.6], [8.606, 0.235, 9.652], [9.633, 6.919, 10.516], [3.309, 4.565, 8.358], [6.03, 0.002, 5.241], [0.724, 1.404, 5.264], [2.533, 5.27, 10.716], [2.574, 2.716, 21.691], [4.324, 3.832, 21.972], [-0.923, 5.242, 21.49], [4.317, 5.203, 23.441], [1.143, 6.614, 18.972], [5.965, 9.701, 18.742], [5.841, 5.719, 19.335], [6.077, 1.249, 23.082], [6.075, -0.007, 21.5], [0.324, 1.024, 16.567], [0.823, -0.047, 23.454], [0.509, 7.521, 16.542], [6.071, 7.966, 21.683], [4.138, 9.383, 19.765], [1.049, 9.289, 19.926], [0.516, 3.42, 15.73], [9.204, 10.144, 16.375], [2.403, 0.54, 19.484], [9.496, 5.155, 19.282], [0.73, 2.665, 17.824], [2.562, 5.243, 21.491], [7.362, 2.654, 18.234], [7.828, 3.831, 21.975], [7.821, 5.206, 23.442], [0.546, 1.273, 19.368], [6.228, 4.355, 18.023], [7.829, -0.046, 23.452], [4.324, -0.046, 23.455], [4.322, 9.084, 21.982], [2.578, 4.962, 19.345], [2.571, -0.008, 21.498], [2.406, 9.917, 17.911], [-0.924, 2.716, 21.693], [2.568, 6.494, 23.076], [0.825, 3.834, 21.979], [-0.889, 10.2, 19.422], [-0.924, -0.006, 21.494], [-0.93, 7.968, 21.686], [4.328, 2.396, 23.502], [0.817, 7.646, 23.506], [8.766, 0.926, 18.084], [4.313, 4.132, 19.888], [2.722, 2.087, 18.272], [2.576, 1.247, 23.082], [9.276, 8.237, 15.744], [3.87, 6.548, 19.238], [6.048, 1.203, 18.645], [0.827, 2.396, 23.509], [4.322, 7.644, 23.504], [8.075, 3.763, 19.871], [8.711, 7.169, 13.37], [6.069, 6.497, 23.071], [0.765, 3.967, 19.784], [6.067, 5.242, 21.486], [2.556, 8.056, 18.93], [7.822, 9.084, 21.978], [-0.924, 1.245, 23.082], [7.306, 9.43, 17.013], [2.524, 7.754, 16.912], [7.883, 7.448, 17.353], [6.078, 2.717, 21.688], [7.818, 7.646, 23.503], [7.609, 2.715, 13.632], [9.434, 3.734, 17.702], [0.82, 9.084, 21.979], [2.57, 7.967, 21.692], [5.63, 1.075, 14.705], [2.005, 4.388, 17.515], [0.821, 5.204, 23.453], [7.826, 2.397, 23.509], [7.753, 9.402, 19.816], [-0.93, 6.498, 23.076], [9.569, 6.132, 17.294], [9.011, 7.845, 11.838], [9.827, 2.825, 13.205], [4.744, 9.71, 16.841], [7.074, 6.808, 15.605], [3.001, 9.415, 16.223], [3.624, 4.645, 12.993], [-0.632, 4.774, 16.064], [0.9, 5.867, 15.488], [8.726, 4.938, 14.782], [7.912, 6.353, 19.244], [3.43, 3.603, 15.343], [6.614, 5.771, 13.148], [6.043, 7.581, 18.296], [4.247, 2.13, 16.517], [1.985, 4.459, 15.734], [7.155, 2.501, 16.273], [-0.72, 8.787, 18.002], [5.917, 9.377, 15.11], [4.73, 2.92, 12.518]]}, "run_times": ["melt and quench of 2 cells with the learned potential PET-MAD, 64 runs (164 atoms): 3,528 to 5,524 s each on 4 vCPUs (AMD EPYC).", "r²SCAN relaxation, 128 runs (164 atoms): 132 to 892 s each on 16 vCPUs (AMD EPYC, Intel Xeon).", "HSE06 single point, 4 runs (164 atoms): 434 to 742 s each on 16 vCPUs (AMD EPYC, Intel Xeon)."]}